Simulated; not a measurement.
{"material": "Fm-3m TiN(100) on P2₁3 PtAl(100)", "family": "joints between two conductors", "design": {"substrate": "PtAl", "film": "TiN", "fit": 1}, "method": "One abrupt interface between two stoichiometric slabs in vacuum, at 0 K, with the film strained to the substrate. Indices are on the axes of each space group's standard setting. Each crystal was relaxed beforehand in r²SCAN+rVV10 in VASP. The learned potential PET-MAD ranked its faces and endings, and with D3 chose the arrangement, and but for magnetic metals and some other magnets set the film's thinning and inner displacements and each slab's far face, which DFT holds as they are. r²SCAN+rVV10 in our DFT code (PAW, 480 eV, dipole correction) relaxed up to 6 Å on each side of the interface, and the same atoms of each slab alone, for up to three pairs of endings. The values are those of the pair with the highest work of separation less the cost of its two cuts, which is the potential's less what the bare slabs gain in DFT.", "check_against_measurements": {"summary": "The works were compared with published values for 30 pairs. The 6 pairs of solid elements, whose values rest on estimated surface energies, were 0.27 J/m² off (root mean square), but the 24 of a metal on a carbide, nitride or boride, mostly measured as liquid drops and then raised by 28% (the median by which the solid metals' calculated surface energies exceed their liquids' measured surface tensions), were 1.3 J/m² too high on average, and their differences hardly beat predicting none (1.15 against 1.26 J/m²). The work functions of 41 faces, nearly all of elements, were 0.31 eV off, and 0.11 eV too low on average. Works between other compounds, and the distance, are unchecked. About a fifth of the library was added after this comparison: most of its magnets, ordered alloys and semimetals, every crystal of over 24 atoms, and those with Pr, Nd or a noble gas.", "properties": {"work of separation": {"bar": "missed, with an error in a change of 1.18 J/m², against a bar of 0.45 and 1.44 for predicting no change", "least_change_taken_as_resolved": "1.45 J/m²"}, "contact potential": {"bar": "missed, with an error in a change of 0.41 eV, against a bar of 0.30 and 0.82 for predicting no change", "least_change_taken_as_resolved": "0.45 eV"}}}, "warnings": ["Nothing tests how far the two crystals would react in time, or whether this interface could be grown. Other faces, endings or oxygen contents can give very different values."], "substrate": {"formula": "PtAl", "space_group": "P2_13", "lattice_lengths_A": [4.869, 4.869, 4.869], "face": "(100)", "cells_in_the_ending": 1, "outer_planes_before_relaxing": "PtAl, PtAl at 0.9 Å, PtAl at 2.4 Å", "on_the_relaxed_bare_face": "each element's outermost atom lies at a depth of 0.0 Å for Al and 0.0 Å for Pt", "bare_work_function_eV": 4.55}, "film": {"formula": "TiN", "space_group": "Fm-3m", "lattice_lengths_A": [4.233, 4.233, 4.233], "face": "(100)", "cells_in_the_ending": 1, "outer_planes_before_relaxing": "TiN, TiN at 2.1 Å", "on_the_relaxed_bare_face": "each element's outermost atom lies at a depth of 0.0 Å for N and 0.1 Å for Ti", "note": "The lattice lengths are the unstrained crystal's, and the bare levels the strained film's.", "bare_work_function_eV": 2.92}, "fit": "5 cells of TiN(100) on 2 of PtAl(100), with [031] along [011], in 47.4 Å² and 100 atoms; the film is strained by +2.9% and +2.9% in the plane and −0.9% along its normal", "values": {"work_of_separation_J_per_m2": 1.62, "shortest_distance_across_A": 2.0, "contact_potential_eV": -1.62}, "standard_errors": {}, "definitions": {"work_of_separation_J_per_m2": "The energy to part the interface into two relaxed slabs, with the film still strained.", "shortest_distance_across_A": "The shortest distance between an atom of the substrate and one of the film.", "contact_potential_eV": "The film's work function less the substrate's, on the bare faces that join."}, "search": ["the learned potential PET-MAD, with D3's dispersion, relaxed 32 placings, and has a work of separation of 1.76 J/m² for this one", "PtAl ends, before relaxing and in one cell of its face, in PtAl, PtAl at 0.9 Å, PtAl at 2.4 Å", "TiN ends, before relaxing and in one cell of its face, in TiN, TiN at 2.1 Å"], "other_endings": [], "bonding": "shortest distance across 2.00 Å (N–Al, the film's atom first); contacts within 1.17 times their covalent radii and 0.7 Å of both atoms' shortest: N–Al 2.1 per nm² at 2.00 Å, N–Pt 2.1 per nm² at 2.17 Å, Ti–Pt 4.2 per nm² at 2.59–3.20 Å, Ti–Al 2.1 per nm² at 2.75 Å", "structure": {"cell_A": [[4.869, 4.869, 0.0], [-4.869, 4.869, 0.0], [0.0, 0.0, 38.4]], "symbols": "Pt Al Al Pt Pt Al Al Pt Pt Al Al Pt Pt Al Al Pt Pt Al Al Pt Pt Al Al Pt Pt Al Al Pt Pt Al Al Pt Pt Al Al Pt Pt Al Al Pt Ti N Ti N Ti N Ti N Ti N Ti N Ti N Ti N Ti N Ti N Ti N Ti N Ti N Ti N Ti N Ti N Ti N Ti N Ti N Ti N Ti N Ti N Ti N Ti N Ti N Ti N Ti N Ti N Ti N Ti N", "substrate_atoms": 40, "positions_from_the_learned_potential_A": [[1.98, 2.85, 7.59], [-0.49, 6.84, 7.54], [-2.85, 5.32, 8.28], [-0.42, 9.28, 8.37], [0.47, 1.95, 9.96], [-1.95, 7.77, 9.9], [0.46, 4.39, 10.8], [-1.98, 5.33, 10.81], [1.97, 2.9, 12.32], [-0.46, 6.85, 12.33], [-2.89, 5.35, 13.25], [-0.44, 9.26, 13.22], [0.44, 1.98, 14.74], [-1.97, 7.76, 14.78], [0.45, 4.37, 15.7], [-1.95, 5.35, 15.72], [1.94, 2.81, 17.24], [-0.43, 6.82, 17.25], [-3.08, 5.32, 18.3], [4.27, 4.38, 17.83], [1.98, 7.72, 7.59], [-0.49, 1.97, 7.54], [2.02, 5.32, 8.28], [-0.42, 4.41, 8.37], [0.47, 6.82, 9.96], [-1.95, 2.9, 9.9], [0.46, 9.26, 10.8], [2.89, 5.33, 10.81], [-2.9, 2.9, 12.32], [-0.46, 1.98, 12.33], [1.94, 5.33, 13.19], [-0.47, 4.41, 13.24], [0.48, 6.84, 14.78], [-1.97, 2.93, 14.76], [-4.34, 4.41, 15.61], [2.89, 5.34, 15.51], [-2.83, 3.01, 17.28], [-0.48, 2.01, 17.25], [1.97, 5.44, 17.77], [-0.34, 4.5, 18.25], [-3.21, 5.31, 30.7], [0.69, 2.39, 30.86], [0.68, 2.39, 28.73], [-3.21, 5.31, 28.75], [-3.21, 5.31, 26.67], [0.68, 2.39, 26.64], [0.68, 2.38, 24.56], [-3.21, 5.31, 24.55], [-3.2, 5.31, 22.41], [0.69, 2.39, 22.44], [0.74, 2.46, 20.4], [-3.18, 5.34, 20.29], [-0.29, 4.34, 30.7], [-1.26, 6.29, 30.86], [-1.26, 6.29, 28.73], [-0.29, 4.34, 28.75], [-0.29, 4.34, 26.67], [-1.26, 6.29, 26.64], [-1.27, 6.29, 24.56], [-0.3, 4.33, 24.56], [-0.33, 4.31, 22.49], [-1.26, 6.28, 22.44], [-1.2, 6.38, 20.41], [-0.27, 4.31, 20.43], [0.68, 7.26, 30.7], [-0.29, 9.21, 30.86], [-0.29, 9.21, 28.73], [0.68, 7.26, 28.75], [0.68, 7.26, 26.67], [-0.29, 9.21, 26.64], [-0.28, 9.22, 24.56], [0.68, 7.26, 24.59], [0.67, 7.29, 22.5], [-0.28, 9.22, 22.46], [-0.34, 9.23, 20.4], [0.68, 7.24, 20.46], [-1.26, 1.42, 30.7], [-2.24, 3.37, 30.86], [-2.24, 3.36, 28.73], [-1.26, 1.42, 28.75], [-1.27, 1.42, 26.67], [-2.24, 3.36, 26.64], [-2.25, 3.36, 24.55], [-1.26, 1.42, 24.58], [-1.25, 1.44, 22.49], [-2.25, 3.36, 22.42], [-2.28, 3.2, 20.34], [-1.29, 1.43, 20.45], [2.63, 3.36, 30.7], [1.66, 5.31, 30.86], [1.66, 5.31, 28.73], [2.63, 3.36, 28.75], [2.63, 3.37, 26.67], [1.66, 5.31, 26.64], [1.66, 5.32, 24.57], [2.63, 3.36, 24.59], [2.64, 3.35, 22.52], [1.65, 5.31, 22.5], [1.64, 5.28, 20.54], [2.63, 3.37, 20.47]], "relaxed_positions_A": [[1.98, 2.85, 7.59], [-0.49, 6.84, 7.54], [-2.85, 5.32, 8.28], [-0.42, 9.28, 8.37], [0.47, 1.95, 9.96], [-1.95, 7.77, 9.9], [0.46, 4.39, 10.8], [-1.98, 5.33, 10.81], [1.97, 2.9, 12.32], [-0.46, 6.85, 12.33], [-2.88, 5.35, 13.24], [-0.45, 9.27, 13.21], [0.44, 1.99, 14.75], [-1.98, 7.75, 14.79], [0.44, 4.38, 15.71], [-1.94, 5.34, 15.72], [1.94, 2.79, 17.22], [-0.43, 6.82, 17.27], [-3.14, 5.31, 18.28], [4.25, 4.38, 17.81], [1.98, 7.72, 7.59], [-0.49, 1.97, 7.54], [2.02, 5.32, 8.28], [-0.42, 4.41, 8.37], [0.47, 6.82, 9.96], [-1.95, 2.9, 9.9], [0.46, 9.26, 10.8], [2.89, 5.33, 10.81], [-2.9, 2.9, 12.32], [-0.46, 1.98, 12.33], [1.94, 5.33, 13.19], [-0.47, 4.42, 13.23], [0.47, 6.85, 14.77], [-1.98, 2.93, 14.76], [-4.34, 4.42, 15.6], [2.89, 5.35, 15.52], [-2.86, 3.0, 17.24], [-0.48, 2.03, 17.25], [1.96, 5.42, 17.78], [-0.33, 4.51, 18.27], [-3.25, 5.3, 30.71], [0.65, 2.38, 30.86], [0.64, 2.38, 28.74], [-3.25, 5.3, 28.76], [-3.25, 5.3, 26.67], [0.65, 2.38, 26.65], [0.65, 2.36, 24.55], [-3.25, 5.29, 24.56], [-3.25, 5.3, 22.44], [0.64, 2.37, 22.45], [0.69, 2.42, 20.43], [-3.22, 5.32, 20.28], [-0.33, 4.32, 30.71], [-1.3, 6.27, 30.86], [-1.3, 6.27, 28.74], [-0.33, 4.32, 28.76], [-0.33, 4.32, 26.67], [-1.3, 6.27, 26.65], [-1.31, 6.29, 24.56], [-0.34, 4.32, 24.57], [-0.37, 4.3, 22.48], [-1.3, 6.27, 22.45], [-1.26, 6.36, 20.44], [-0.33, 4.29, 20.43], [0.65, 7.24, 30.71], [-0.33, 9.19, 30.86], [-0.33, 9.19, 28.74], [0.65, 7.24, 28.76], [0.64, 7.25, 26.67], [-0.33, 9.19, 26.65], [-0.33, 9.2, 24.57], [0.65, 7.25, 24.6], [0.65, 7.26, 22.51], [-0.33, 9.2, 22.45], [-0.39, 9.19, 20.39], [0.63, 7.23, 20.46], [-1.3, 1.4, 30.71], [-2.27, 3.35, 30.86], [-2.28, 3.35, 28.74], [-1.3, 1.4, 28.76], [-1.3, 1.4, 26.67], [-2.28, 3.35, 26.65], [-2.29, 3.36, 24.56], [-1.3, 1.41, 24.59], [-1.3, 1.39, 22.49], [-2.28, 3.34, 22.43], [-2.3, 3.21, 20.38], [-1.32, 1.42, 20.43], [2.59, 3.35, 30.71], [1.62, 5.3, 30.86], [1.62, 5.3, 28.74], [2.59, 3.35, 28.76], [2.59, 3.35, 26.67], [1.62, 5.3, 26.65], [1.62, 5.29, 24.57], [2.59, 3.35, 24.6], [2.6, 3.36, 22.52], [1.61, 5.3, 22.49], [1.59, 5.26, 20.51], [2.58, 3.35, 20.47]], "largest_force_eV_per_A": 0.033}, "run_times": ["structure search with the learned potential PET-MAD and D3 (100 atoms): 150 s on 16 vCPUs (AMD EPYC).", "r²SCAN+rVV10 relaxation of a slab in our DFT code, 3 runs (40 to 100 atoms): 38 to 99 s each on 16 vCPUs (Intel Xeon).", "r²SCAN+rVV10 single point of a slab in our DFT code, 3 runs (40 to 100 atoms): 50 to 240 s each on 16 vCPUs (Intel Xeon)."]}